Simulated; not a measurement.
{"formula": "Ru2MnGa", "space_group": "Fm-3m", "property": "magnetic ground state among collinear orders", "method": {"name": "r²SCAN", "program": "dft", "known_error": "On metals of V to Ni other than oxides and halides in our tests, it told rightly whether a magnet has a net moment or is an antiferromagnet in 82 of 96, made strong magnets' net moments 14% too large on average, and gave moments to 13 of 22 that have no magnetic order."}, "notes": ["The moments are spins alone, and a site's is that within a sphere whose radius is about 0.4 of its atom's shortest bond.", "r²SCAN can give a metal moments that are too large, or that the real one lacks, and can choose the wrong order."], "caution": "Some of these results are doubtful; see the notes after them.", "values": {"magnetic_order": "antiferromagnetic", "kind_of_order_is_decided_in_this_method": true, "net_moment_μB_per_formula_unit": 0.0, "site_moments_μB": {"Ru": [0.06, -0.06], "Mn": [3.02, -3.02]}, "list_of_orders": [{"order": "the ground state's order (spins opposed in half of the Mn–Mn pairs at 4.21 Å and all at 5.96 Å)", "energy_meV_per_magnetic_atom": -47}, {"order": "spins opposed in 2/3 of the Mn–Mn pairs at 4.21 Å and 1/3 at 5.96 Å", "energy_meV_per_magnetic_atom": -22}, {"order": "spins opposed in 2/3 of the Mn–Mn pairs at 4.21 Å and none at 5.96 Å", "energy_meV_per_magnetic_atom": -19.3}, {"order": "parallel spins", "energy_meV_per_magnetic_atom": 0}]}, "structure": {"cell": {"a": 5.96}, "sites": [["Ru", "8c", 0.25, 0.25, 0.25], ["Mn", "4a", 0, 0, 0], ["Ga", "4b", 0.5, 0.5, 0.5]], "relaxed_in": "r²SCAN", "starting_structure": "a calculated one from the Materials Cloud three-dimensional crystals database, as copied in the data set Massive Atomic Diversity"}, "ground_state": {"method": "r²SCAN", "program": "dft", "energy_above_hull_meV_per_atom": 0}, "notes_on_the_results": {"notes": ["By their coarse meshes of k-points, the list's energies can be several meV off.", "Spins are opposed in half of the Mn–Mn pairs at 4.21 Å and in all at 5.96 Å. The spins form alternating (111) layers, 3.4 Å apart.", "This is the lowest state found from six collinear starts. The list's distances and energies, per Mn, are from rougher runs with fewer k-points, on the structure relaxed from parallel spins. With the full k-points, and relaxed only where that promised a gain, this state lies 46 meV per Mn below parallel spins. The list leaves out the state without moments, which lies at +1670."]}}